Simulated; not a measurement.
{"film": "W", "face": "W(110)", "precursor": "W(CH3)6", "co_reactants": ["(CH3)2NNH2"], "about": "A calculated cycle of thermal atomic layer deposition (ALD), in growth on one face of the film itself, so it says nothing of nucleation on another material. Its values are calculated, and use a measurement only where they say so. The precursor and the process may never have been tried, and volatility wasn't calculated. * marks an adsorbed species, (g) a gas and (s) a solid. Formulas show which atoms are joined, and no multiple bonds.", "caveat": "In rev-vdW-DF2's tests of this slab with Cl, CO and an adatom, a finer k-mesh than the energies' moved an energy of adsorption by up to 0.04 eV (2.1%), a wider cell (where the site was the same) by 0.010 eV (0.5%), and more held layers by 0.02 eV (0.8%), where the percentages are of those energies' mean size.", "series": ["Thermal ALD on W(110) with (CH3)2NNH2, in which the metal's precursor changes", "Thermal ALD on W(110) from W(CH3)6, in which the co-reactant changes", "Thermal ALD from W(CH3)6 and (CH3)2NNH2, in which the film or its face changes"], "conditions": "W(CH3)6 at 10 Pa for 2 s, then (CH3)2NNH2 at 100 Pa for 10 s, each followed by 5 s in vacuum.", "method": {"slab": "The slab was cut from the crystal at rev-vdW-DF2's lattice (a = 3.172 Å), and is 6.7 Å thick, with its lowest 50% of atoms held.", "dft": "Plane-wave PAW DFT in our DFT code. Each adsorbed fragment and each step was calculated alone on a slab about 11 to 14 Å wide. Learned potentials proposed poses and paths, and rev-vdW-DF2 gave the structures and the adsorbates' harmonic vibrations. r²SCAN+rVV10, optB88-vdW and RPBE are single points on those. optB88-vdW is close kin to rev-vdW-DF2, so their agreement shows little. RPBE has no dispersion, and can leave a molecule unbound on those structures, which acts as a false barrier to its landing, so its kinetics means little for bulky precursors.", "network": "The steps were listed by rule: the loss of each ligand, the scissions of small fragments, chosen transfers of H and of ligands, and the ways to volatile products. A step outside that list may be faster. A metal complex or silane that any of our cycles doses is taken only in the pose in which it lands, even where a step makes it on the face. Some have a form that is lower by 0.2 to about 2 eV, so such a step can be far too slow. A larger ligand breaks down only by the one or two routes that a rough search with the learned potential PET-MAD found easiest, and takes H in one order. That choice matters: for one Ru precursor, adding other cycles' carbon fragments cut the growth 7 to 600 times, and the precursor's own deposition thousands of times.", "rates": "Harmonic transition-state theory, on the adsorbates' own modes less a saddle's lowest, with those under 50 cm⁻¹ raised to that, and ideal gases with their full entropy. There's no tunnelling, and equivalent paths count once. Diffusion and a molecule's landing in its adsorbed state are assumed to have no barrier. An atom joins or leaves a solid, with no barrier, as a bare adatom. On a flat face a lone one usually lies well above the solid, so the last ligand may leave more easily at a real step or island. A metal atom can also do so with one of the face's O, as at a kink, and in a further run with one halogen. Either can give etching, which may or may not be real. Where DFT's layers of a compound film's own elements, or of Al or Zn, gather into islands, atoms also pass straight between those and the solids, which can speed etching as well as growth, though a step's values are a lone adatom's. Other atoms first have to leave theirs.", "simulation": "Our own mean-field rate equations, with 15 sites a nm² and nothing fitted to measurements, ran from the clean face for up to 100 cycles. Residues can go on building up for thousands, so even a growth that isn't marked as still changing may later fall, or stop. By-products never return, one with a metal, Si or B but no C or H leaves no faster than its vapour pressure in that functional allows (where it isn't also a reactant, and the calculated solids and 100 Pa of O2 can make it up; RPBE's is often many powers of ten above the others', and can give false etching), and the face keeps its structure. In a cycle, residues stay on top and block the face, and a solid that their chemical potentials favour is only noted. The precursor was also run by itself, on the steps that all its cycles on this face share, and once more with its metal's carbides, nitrides, oxides and phosphides free to grow and one atomic layer of the film within reach. Any carbon of its own can also become graphite, with no barrier, in a third such run, and in no other. In those three its own O, and its N except on a nitride, are crowded as its other fragments are. No other solid has a surface of its own, so the model can miss the growth of an oxide that ends a real window. The cycles ended sooner only where they repeated exactly, or were very slow to integrate. Any others are marked as still changing if their deposit varied by over 5% plus 0.005 atoms a nm² in the last 30, unless they swing. A swing's mean can depend on the time steps. Bare foreign adatoms that are under 1e-20 a site name no solid, unless the face also holds islands of them, or bare carbon chains.", "crowding": "A fragment's binding weakens as in DFT's layers of it, or of one with the same two or more atoms other than H, and steeply beyond the densest, which a small cell can make too sharp for a large ligand. Any other, and NH3, is raised by the layer's spreading pressure times its van der Waals footprint, and if it's volatile by at most its binding. Any attraction in DFT's layers is left out, unless single atoms gather into islands. A gas with a calculated vapour pressure counts as volatile above 1e-4 Pa, a sharp switch that can itself start or stop the growth. Only this cycle's own layers lend their curves, so another cycle on this face may crowd the same fragment differently. A molecule that may lie on top of the layer takes almost no room, so one that evaporates slowly can pile up past a layer. A metal complex's saddle is raised as its reactants are, and any other by the mean of its two sides. There are no hydrogen bonds between unlike species, so NH3 and H2O are hindered too much. In 5678 of our rev-vdW-DF2 calculations of a fragment or a saddle in a layer of another, made after this rule was chosen, the mean rise was 0.52 eV, and 0.80 eV by this rule, whose mean error was 0.50 eV (77% of the rises' mean size). 40% of those layers were of O, CO, Cl or F, and 75% on pure metals. A full layer can jam, since a step's products need their whole size in it, which can give a false lack of growth. Growth can be very sensitive to those sizes: making one residue 7% smaller cut one cycle's a hundredfold, and giving fragments that differ only in H their own sizes, in place of one, moved some onsets by over 200 K, in several functionals alike. The model also assumes that H crowds only H, that bare metal atoms crowd only each other, that a co-reactant's own O, N, halogen, Si, B, Al or Zn species crowd only each other (but for O beside a halide or oxide precursor), and that all the rest crowd each other. In DFT's layers those groups do crowd each other. The assumption stands in for a real layer's defects and for reactions on top of it, so the groups' amounts can add up to more than a real face holds. One further run has a single group. Where a layer was calculated in two cells, and its lone fragment binds more strongly in the wider one than in the narrower, that gain is left out, as is any smaller repulsion."}, "checks_against_measurements": ["This model missed our pass mark against published processes (70% of each outcome right, and temperatures within 50 K, better than guessing their median and 75% in order). So did an earlier version, whose cases guided its changes. It ran at its own doses, on flat faces, and is fitted to no case, but wasn't built blind to any. Growth counted, self-limited or not, at any temperature that the paper tried, unless one foreign solid stayed favoured. The figures are rev-vdW-DF2's. Its new cases are too few for a pass. Of 6 processes that grew the metal, it grew it in 3, but all of those are just old cases with one more dose. In 6 that grew an oxide or a nitride, it grew no metal, but nothing else either. For 7 precursors, its temperatures of decomposition were a mean 219 K from the published ones (42% of the absolute temperature; +162 K with its sign), or 120 K (23%; +40 K) if their carbon can become graphite, against 85 K for guessing their median. Many of the published ones are only upper bounds, and one is disputed. On the old cases, which are no test of the changes, it grew the metal in 19 of the 24 that did (RPBE in 4, and rev-vdW-DF2 in 2 if every adsorbate crowds every other), and wrongly in 3 of the 11 that didn't. It was off by 78 K (16%; +58 K) in 18 lowest reported temperatures of growth, against 47 K for guessing, and by 267 K (50%; +255 K) in 8 of decomposition, or 126 K (24%; +37 K) with graphite, against 86 K. Temperatures outside 50 to 650 °C count as those ends, and without graphite 9 of the 15 precursors didn't decompose below 650 °C. Most of the processes that grew the metal burn the ligands of Ru, Rh or Ir, and none confirms the model's growth from a chloride, or of a silicide or an aluminide.", "The model also missed our pass mark on published processes for Co, Cu, Ni, Pt, W and four nitrides, with no silicide or aluminide among them. They were listed beforehand, but the model was then changed after runs on closely related cycles, and a few weren't calculated. In rev-vdW-DF2 it grew the metal in 13 of 15 that did (7 if every adsorbate crowds every other, and 4 in RPBE), though two of those were only a Cu precursor's own decomposition. The count stayed at 13 until more of nitrogen's steps were added, which made it 14, but that came after these results had been seen, so the gain is no test. It grew the metal in just 2 of 12 more that had been set aside as poorer tests. It grew a conducting nitride in 2 of 10 that did, and only from 450 °C. Of 28 that gave an oxide, another nitride or nothing, it wrongly grew the conductor in 11 (4 with that crowding), and nothing in 14. With O₂ or O₃ as the only co-reactant, all 12 processes of Co, Cu, Ni and W really gave oxides, but it gave the metal in 7. It was off by a mean 122 K (23% of the absolute temperature; +89 K with its sign) in 11 lowest reported temperatures of growth, most of all on the nitrides, against 79 K for guessing their median. In 11 temperatures of decomposition, many only bounds and none on Cu or Ni, it was off by 264 K (51%; +264 K), or 135 K (26%; +84 K) with graphite, against 66 K. Those figures count as 650 °C the 2 that didn't grow below that, and the 7 that didn't decompose (1 with graphite).", "Against the tabulated enthalpies of 26 whole reactions of 12 precursors (halides, carbonyls and RuO₄), for each molecule of precursor, the mean absolute error was 1.57 eV (47% of the mean size) in rev-vdW-DF2, 1.59 (47%) in r²SCAN+rVV10, 1.94 (57%) in optB88-vdW and 1.76 (52%) in RPBE. Every one was too far uphill in every method, so the methods' spread doesn't show this error. VASP repeated three of them in all but RPBE, and was a further 0.05 to 0.36 eV uphill (2% to 13% of the error). In rev-vdW-DF2, 93 differences between them of over 0.3 eV (5.1 on average) were 15% off, and 95% had the right sign. So rev-vdW-DF2 missed our pass mark (0.5 eV and 15%). For 3 that burn two precursors' ligands, the mean absolute error was 5.53 eV (8.9% of the mean size) in rev-vdW-DF2, 4.46 (7.1%) in r²SCAN+rVV10, 5.67 (9.1%) in optB88-vdW and 4.88 (7.8%) in RPBE. So rev-vdW-DF2 missed our pass mark (the same).", "Against 15 barriers of small molecules on Ru, Rh, Ir and NiAl, derived from measurements (three are those of functionals that match molecular beams, one of them RPBE), the mean absolute error was 0.41 eV (46% of the mean size) in rev-vdW-DF2, 0.50 (55%) in r²SCAN+rVV10, 0.35 (39%) in optB88-vdW and 0.16 (18%) in RPBE. On average rev-vdW-DF2 put the 7 from the gas 0.56 eV (77%) too low, the 5 splittings on the surface 0.29 eV (31%) too low and the 3 recombinations 0.28 eV (22%) too high. In rev-vdW-DF2, 29 differences between them of over 0.2 eV (0.87 on average) were 58% off, and 86% had the right sign. So rev-vdW-DF2 missed our pass mark (0.2 eV and 25%, with differences under 50% off and 85% right in sign). RPBE met it. Trends between faces are barely tested. No measured case had a halogen, a precursor or a large ligand, or was on Mo or a silicide.", "Against 9 binding energies of H, O and small molecules on Ru, Rh and Ir, derived from measurements, the mean absolute error was 0.33 eV (29% of the mean size) in rev-vdW-DF2, 0.49 (43%) in r²SCAN+rVV10, 0.33 (29%) in optB88-vdW and 0.29 (25%) in RPBE. In rev-vdW-DF2, all of them were too strong. RPBE's error is mostly that of NH₃ and two alkanes, which it binds too weakly or not at all. In rev-vdW-DF2, 7 differences between them of over 0.2 eV (0.61 on average) were 25% off, and 100% had the right sign. So rev-vdW-DF2 missed our pass mark (0.2 eV and 25%, with differences under 50% off and 85% right in sign). Trends between faces are barely tested. No measured case had a halogen, a precursor or a large ligand, or was on Mo or a compound."], "this_network": {"fragments": 56, "steps": {"with a saddle": 92, "with no saddle on their lowest proposed path": 1, "with an estimated top": 4}, "layers": 11}, "how_steps_are_given": "Each functional's list is the reaction energy and the barrier (electronic, in eV), and log10 of the rate constant per second at 200, 300 and 400 °C. All are for the bare face, and count from reactants that lie apart, so crowding changes them. A rate is the constant times each reactant's coverage, and a landing's is for one site at its dose's pressure. The bonds and the prefactor are rev-vdW-DF2's, and the prefactor goes with the electronic barrier at 300 °C. The lists of fastest steps rank only scissions, chosen transfers and desorption, and not additions or most other reverse steps, which may be faster.", "cycle": {"simulation": "rev-vdW-DF2's at 400 °C", "outcome": "no growth of W, with solid C favoured", "route": "A closed route for one unit of film, which doesn't run at any useful rate. It's pieced together from the commonest steps in any of that simulation's cycles, with a preference for taking up a co-reactant and for ordinary by-products.", "net": {"reaction": "W(CH3)6(g) + (CH3)2NNH2(g) → W(s) + CH3NCH2(g) + HCN(g) + 5 CH4(g)", "electronic energy, and free energy at 200, 300 and 400 °C with each gas at 1 bar, in eV": {"rev-vdW-DF2": [-4.31, -7.81, -8.48, -9.14], "r²SCAN+rVV10": [-4.17, -7.67, -8.34, -9.0], "optB88-vdW": [-4.23, -7.73, -8.4, -9.06], "RPBE": [-5.2, -8.7, -9.37, -10.03]}, "agreement": "The functionals agree on the sign at 300 °C, where they differ by up to 1.03 eV, or 12% of its mean size.", "by_other_methods": {"about": "Enthalpy at 298 K, partly from measurement. The gases and the solid's free atoms are in each method, in Gaussians, with rev-vdW-DF2's vibrations. The atoms condense by their elements' measured enthalpies of sublimation (CRC Handbook, 2000), and a compound forms from its elements in rev-vdW-DF2. It has no spin–orbit coupling, whose lowering of a heavy atom would put deposition further downhill. No rate or simulation uses it. Against the tabulated enthalpies of 12 reductions of gaseous halides and oxides by H₂, the mean absolute error was 0.46 eV (20% of the mean size) in ωB97M-V, 0.55 (23%) in ωB97M(2) and 0.35 (15%) in CCSD(T). So ωB97M-V missed our pass mark (0.5 eV and 15%). On the 26 reactions by which the slabs' methods were checked, the mean absolute error was 0.72 eV (21% of the mean size) in ωB97M-V, 0.85 (25%) in ωB97M(2) and 0.32 (9.4%) in CCSD(T). On the 3 that burn ligands, the mean absolute error was 1.68 eV (2.7% of the mean size) in ωB97M-V, 1.68 (2.7%) in ωB97M(2) and 0.32 (2.1%) in CCSD(T) (on the 1 that gave a value). No scored case had Rh or Ir.", "enthalpy_at_25_°C_eV": {"CCSD(T)": -5.27, "ωB97M-V": -5.25, "ωB97M(2)": -4.88}}}, "doses": [{"dose": "W(CH3)6", "sum": "W(CH3)6(g) + 2 H* → W(s) + 5 CH4(g) + 1/2 C2*", "steps": [{"step": "W(CH3)6(g) → W(CH3)6*", "rev-vdW-DF2": [-0.84, 0.0, 3.7, 3.6, 3.6], "r²SCAN+rVV10": [-1.05, 0.0, 3.7, 3.6, 3.6], "optB88-vdW": [-0.88, 0.0, 3.7, 3.6, 3.6], "RPBE": [0.32, 0.32, -3.2, -2.5, -2.0]}, {"step": "W(CH3)6* + H* → W(CH3)5* + CH4*", "note": "Its top isn't a converged saddle, but is held where a learned potential's was. In DFT further bonds parted beyond its top.", "rev-vdW-DF2": [-3.4, 0.3, 9.3, 9.8, 10.2], "r²SCAN+rVV10": [-3.56, 0.31, 9.2, 9.7, 10.1], "optB88-vdW": [-3.08, 0.32, 9.1, 9.7, 10.1], "RPBE": [-2.66, 0.39, 8.3, 9.0, 9.5], "log10_prefactor": 12.5}, {"step": "W(CH3)5* → W(CH3)4* + CH3*", "note": "Its lowest proposed path had no saddle. Any further barrier is the height of a pose on that path over the lowest one.", "rev-vdW-DF2": [-0.69, 0.07, 12.4, 12.5, 12.6], "r²SCAN+rVV10": [-0.83, 0.05, 12.6, 12.6, 12.7], "optB88-vdW": [-0.68, 0.04, 12.6, 12.7, 12.7], "RPBE": [-0.68, 0.0, 13.0, 13.0, 13.0], "log10_prefactor": 13.1}, {"step": "W(CH3)4* → W(CH3)3* + CH3*", "rev-vdW-DF2": [-0.65, 0.05, 12.5, 12.6, 12.7], "r²SCAN+rVV10": [-0.73, 0.03, 12.7, 12.8, 12.8], "optB88-vdW": [-0.64, 0.06, 12.5, 12.5, 12.6], "RPBE": [-0.88, 0.04, 12.6, 12.7, 12.7], "bonds_at_the_saddle": "W–C 2.95 Å", "log10_prefactor": 13.0}, {"step": "W(CH3)3* → W(CH3)2* + CH3*", "rev-vdW-DF2": [-0.95, 0.19, 10.7, 11.0, 11.3], "r²SCAN+rVV10": [-1.1, 0.2, 10.6, 10.9, 11.2], "optB88-vdW": [-0.83, 0.18, 10.8, 11.1, 11.4], "RPBE": [-0.74, 0.22, 10.4, 10.8, 11.1], "bonds_at_the_saddle": "W–C 2.71 Å", "log10_prefactor": 12.7}, {"step": "W(CH3)2* → W(CH2)(CH3)* + H*", "rev-vdW-DF2": [-0.2, 0.4, 10.0, 10.6, 11.0], "r²SCAN+rVV10": [-0.32, 0.43, 9.7, 10.3, 10.8], "optB88-vdW": [-0.07, 0.43, 9.7, 10.3, 10.8], "RPBE": [-0.02, 0.44, 9.6, 10.2, 10.7], "bonds_at_the_saddle": "C–H 1.62 Å", "log10_prefactor": 14.1}, {"step": "W(CH2)(CH3)* → W(CH3)* + CH2*", "rev-vdW-DF2": [0.05, 0.59, 8.0, 9.2, 10.0], "r²SCAN+rVV10": [0.03, 0.58, 8.1, 9.3, 10.1], "optB88-vdW": [-0.04, 0.51, 8.9, 9.9, 10.6], "RPBE": [-0.25, 0.35, 10.6, 11.3, 11.8], "bonds_at_the_saddle": "W–C 2.98 Å", "log10_prefactor": 14.4}, {"step": "CH2* → CH* + H*", "rev-vdW-DF2": [-0.88, 0.18, 11.9, 12.1, 12.2], "r²SCAN+rVV10": [-1.08, 0.09, 12.8, 12.9, 12.9], "optB88-vdW": [-0.86, 0.22, 11.4, 11.7, 11.9], "RPBE": [-0.92, 0.15, 12.2, 12.3, 12.5], "bonds_at_the_saddle": "C–H 1.46 Å", "log10_prefactor": 13.7}, {"step": "CH* → C* + H*", "rev-vdW-DF2": [0.11, 1.28, 0.6, 2.8, 4.4], "r²SCAN+rVV10": [0.01, 1.27, 0.7, 2.9, 4.4], "optB88-vdW": [0.17, 1.33, 0.1, 2.3, 4.0], "RPBE": [0.25, 1.32, 0.2, 2.5, 4.1], "bonds_at_the_saddle": "C–H 1.58 Å", "log10_prefactor": 14.1}, {"step": "W(CH3)* + H* → W* + CH4*", "note": "Its top isn't a converged saddle, but is held where a learned potential's was.", "rev-vdW-DF2": [0.5, 0.82, 3.4, 5.0, 6.2], "r²SCAN+rVV10": [0.73, 0.95, 2.1, 3.9, 5.2], "optB88-vdW": [0.44, 0.86, 3.1, 4.8, 5.9], "RPBE": [0.41, 0.88, 2.8, 4.5, 5.7], "log10_prefactor": 12.3}, {"step": "CH3* + H* → CH4*", "times": "3", "rev-vdW-DF2": [0.86, 1.56, -2.5, 0.6, 2.7], "r²SCAN+rVV10": [1.15, 1.82, -5.2, -1.7, 0.7], "optB88-vdW": [0.69, 1.47, -1.5, 1.3, 3.3], "RPBE": [0.42, 1.4, -0.8, 2.0, 3.9], "bonds_at_the_saddle": "C–H 1.50 Å", "log10_prefactor": 14.3}, {"step": "CH4* → CH4(g)", "times": "5", "rev-vdW-DF2": [0.12, 0.12, 11.3, 11.3, 11.3], "r²SCAN+rVV10": [0.15, 0.15, 11.0, 11.0, 11.1], "optB88-vdW": [0.15, 0.15, 10.9, 11.0, 11.0], "RPBE": [-0.07, 0.0, 13.0, 13.0, 12.7], "log10_prefactor": 12.4}, {"step": "2 C* → C2*", "times": "1/2", "rev-vdW-DF2": [-0.17, 1.71, -4.8, -1.7, 0.5], "r²SCAN+rVV10": [-0.07, 1.87, -6.5, -3.1, -0.7], "optB88-vdW": [-0.24, 1.65, -4.1, -1.1, 1.0], "RPBE": [-0.37, 1.5, -2.5, 0.2, 2.2], "bonds_at_the_saddle": "C–C 2.04 Å", "log10_prefactor": 13.4}, {"step": "W* → W(s)", "reaction_energy_eV": {"rev-vdW-DF2": -1.3, "r²SCAN+rVV10": -1.36, "optB88-vdW": -1.22, "RPBE": -1.2}}]}, {"dose": "(CH3)2NNH2", "sum": "(CH3)2NNH2(g) + 1/2 C2* → CH3NCH2(g) + HCN(g) + 2 H*", "steps": [{"step": "(CH3)2NNH2(g) → (CH3)2NNH2*", "rev-vdW-DF2": [-1.88, 0.0, 5.0, 5.0, 4.9], "r²SCAN+rVV10": [-2.13, 0.0, 5.0, 5.0, 4.9], "optB88-vdW": [-1.88, 0.0, 5.0, 5.0, 4.9], "RPBE": [-0.72, 0.0, 5.0, 5.0, 4.9]}, {"step": "(CH3)2NNH2* → N(CH3)2* + NH2*", "rev-vdW-DF2": [-2.38, 0.29, 11.0, 11.4, 11.7], "r²SCAN+rVV10": [-2.5, 0.4, 9.8, 10.5, 10.9], "optB88-vdW": [-2.4, 0.25, 11.4, 11.8, 12.0], "RPBE": [-2.28, 0.3, 10.9, 11.3, 11.7], "bonds_at_the_saddle": "N–N 1.83 Å", "log10_prefactor": 14.0}, {"step": "N(CH3)2* → CH3NCH2* + H*", "rev-vdW-DF2": [-0.93, 0.49, 8.7, 9.4, 9.9], "r²SCAN+rVV10": [-1.16, 0.49, 8.6, 9.3, 9.8], "optB88-vdW": [-0.8, 0.57, 7.8, 8.7, 9.3], "RPBE": [-0.86, 0.54, 8.1, 8.9, 9.5], "bonds_at_the_saddle": "C–H 1.47 Å", "log10_prefactor": 13.7}, {"step": "CH3NCH2* → CH3NCH2(g)", "rev-vdW-DF2": [2.82, 2.82, -11.9, -6.8, -3.1], "r²SCAN+rVV10": [3.19, 3.19, -15.8, -9.9, -5.9], "optB88-vdW": [2.71, 2.71, -10.7, -5.8, -2.3], "RPBE": [1.78, 1.78, -0.8, 2.4, 4.7], "log10_prefactor": 18.1}, {"step": "C2* → 2 C*", "times": "1/2", "rev-vdW-DF2": [0.17, 1.89, -6.3, -2.8, -0.4], "r²SCAN+rVV10": [0.07, 1.94, -6.9, -3.3, -0.8], "optB88-vdW": [0.24, 1.89, -6.3, -2.8, -0.4], "RPBE": [0.37, 1.86, -6.0, -2.6, -0.2], "bonds_at_the_saddle": "C–C 2.04 Å", "log10_prefactor": 13.8}, {"step": "NH2* → NH* + H*", "rev-vdW-DF2": [-0.98, 0.58, 9.0, 9.8, 10.3], "r²SCAN+rVV10": [-1.17, 0.51, 9.7, 10.3, 10.8], "optB88-vdW": [-0.92, 0.66, 8.1, 9.0, 9.7], "RPBE": [-0.89, 0.66, 8.2, 9.1, 9.7], "bonds_at_the_saddle": "N–H 1.23 Å", "log10_prefactor": 14.8}, {"step": "NH* → H* + N*", "rev-vdW-DF2": [-0.22, 1.24, 1.7, 3.7, 5.2], "r²SCAN+rVV10": [-0.34, 1.28, 1.3, 3.4, 4.9], "optB88-vdW": [-0.2, 1.29, 1.2, 3.3, 4.8], "RPBE": [-0.24, 1.24, 1.7, 3.7, 5.2], "bonds_at_the_saddle": "N–H 1.36 Å", "log10_prefactor": 14.7}, {"step": "C* + N* → CN*", "rev-vdW-DF2": [0.63, 2.13, -9.4, -5.5, -2.7], "r²SCAN+rVV10": [0.75, 2.32, -11.5, -7.2, -4.2], "optB88-vdW": [0.63, 2.11, -9.2, -5.3, -2.6], "RPBE": [0.54, 2.02, -8.2, -4.5, -1.9], "bonds_at_the_saddle": "C–N 1.85 Å", "log10_prefactor": 13.3}, {"step": "CN* + H* → HCN*", "rev-vdW-DF2": [0.06, 1.25, 0.4, 2.7, 4.3], "r²SCAN+rVV10": [0.16, 1.4, -1.2, 1.3, 3.2], "optB88-vdW": [0.03, 1.25, 0.4, 2.7, 4.3], "RPBE": [0.04, 1.28, 0.0, 2.4, 4.1], "bonds_at_the_saddle": "C–H 1.61 Å", "log10_prefactor": 13.6}, {"step": "HCN* → HCN(g)", "rev-vdW-DF2": [3.62, 3.62, -20.9, -14.3, -9.6], "r²SCAN+rVV10": [4.06, 4.06, -25.6, -18.1, -12.9], "optB88-vdW": [3.44, 3.44, -19.0, -12.7, -8.3], "RPBE": [2.87, 2.87, -12.9, -7.7, -4.0], "log10_prefactor": 17.5}]}]}, "competing_reactions": {"fastest_steps_of_each_reactant_and_ligand": {"W(CH3)6*": [{"step": "W(CH3)6* → W(CH3)5* + CH3*", "rev-vdW-DF2": [-4.26, 0.04, 11.7, 11.7, 11.8], "r²SCAN+rVV10": [-4.71, 0.02, 12.0, 12.0, 12.0], "optB88-vdW": [-3.77, 0.09, 11.2, 11.3, 11.4], "RPBE": [-3.08, 0.17, 10.4, 10.6, 10.8], "bonds_at_the_saddle": "W–C 2.31 Å", "log10_prefactor": 12.1}, {"step": "W(CH3)6* → W(CH2)(CH3)5* + H*", "rev-vdW-DF2": [-3.23, 0.41, 9.3, 9.9, 10.2], "r²SCAN+rVV10": [-3.65, 0.43, 9.1, 9.7, 10.1], "optB88-vdW": [-2.73, 0.47, 8.7, 9.3, 9.8], "RPBE": [-1.92, 0.58, 7.5, 8.3, 9.0], "bonds_at_the_saddle": "C–H 1.49 Å", "log10_prefactor": 13.5}, {"step": "W(CH3)6* + H* → W(CH3)5* + CH4*", "values": "as above"}, {"step": "W(CH3)6* → W(CH3)6(g)", "rev-vdW-DF2": [0.84, 0.84, 7.5, 9.0, 10.0], "r²SCAN+rVV10": [1.05, 1.05, 5.2, 7.1, 8.4], "optB88-vdW": [0.88, 0.88, 7.1, 8.7, 9.7], "RPBE": [-0.32, 0.0, 13.0, 13.1, 13.1], "log10_prefactor": 16.4}], "(CH3)2NNH2*": [{"step": "(CH3)2NNH2* → N(CH3)2* + NH2*", "values": "as above"}, {"step": "(CH3)2NNH2* → CH3N(CH2)NH2* + H*", "rev-vdW-DF2": [-0.87, 0.47, 8.9, 9.5, 9.9], "r²SCAN+rVV10": [-1.06, 0.46, 9.0, 9.6, 10.0], "optB88-vdW": [-0.75, 0.57, 7.8, 8.6, 9.2], "RPBE": [-0.69, 0.59, 7.5, 8.4, 9.0], "bonds_at_the_saddle": "C–H 1.41 Å", "log10_prefactor": 13.6}, {"step": "(CH3)2NNH2* → (CH3)2NNH2(g)", "rev-vdW-DF2": [1.88, 1.88, -1.2, 2.1, 4.4], "r²SCAN+rVV10": [2.13, 2.13, -3.8, -0.1, 2.5], "optB88-vdW": [1.88, 1.88, -1.2, 2.1, 4.4], "RPBE": [0.72, 0.72, 11.2, 12.3, 13.1], "log10_prefactor": 18.7}], "CH3*": [{"step": "CH3* → CH2* + H*", "rev-vdW-DF2": [-0.43, 0.58, 8.4, 9.3, 10.0], "r²SCAN+rVV10": [-0.52, 0.62, 8.0, 8.9, 9.6], "optB88-vdW": [-0.39, 0.6, 8.1, 9.1, 9.7], "RPBE": [-0.39, 0.62, 8.0, 9.0, 9.7], "bonds_at_the_saddle": "C–H 1.69 Å", "log10_prefactor": 14.4}, {"step": "CH3* → CH3(g)", "rev-vdW-DF2": [2.71, 2.71, -11.5, -6.5, -3.1], "r²SCAN+rVV10": [2.76, 2.76, -11.9, -6.9, -3.4], "optB88-vdW": [2.58, 2.58, -10.0, -5.3, -2.1], "RPBE": [2.09, 2.09, -4.8, -1.1, 1.5], "log10_prefactor": 17.3}]}, "the_precursor_alone": {"about": "One dose and purge of the precursor on the clean face at 400 °C, in rev-vdW-DF2's simulation.", "gases_given_off_less_taken_up_per_nm2": {"H2(g)": 21, "W(CH3)6(g)": -2.3, "CH4(g)": 0.006}, "left_on_each_nm2": {"C2*": 7.0}, "one_of_its_routes": "W(CH3)6(g) → W(s) + 9 H2(g) + 3 C2*", "steps": [{"step": "W(CH3)6(g) → W(CH3)6*", "values": "as above"}, {"step": "W(CH3)6* → W(CH3)5* + CH3*", "values": "as above"}, {"step": "W(CH3)5* → W(CH3)4* + CH3*", "values": "as above"}, {"step": "W(CH3)4* → W(CH3)3* + CH3*", "values": "as above"}, {"step": "W(CH3)3* → W(CH3)2* + CH3*", "values": "as above"}, {"step": "W(CH3)2* → W(CH2)(CH3)* + H*", "values": "as above"}, {"step": "W(CH2)(CH3)* → W(CH3)* + CH2*", "values": "as above"}, {"step": "W(CH3)* → W(CH2)* + H*", "rev-vdW-DF2": [-0.41, 0.39, 8.5, 9.0, 9.4], "r²SCAN+rVV10": [-0.53, 0.47, 7.7, 8.3, 8.8], "optB88-vdW": [-0.24, 0.49, 7.5, 8.1, 8.6], "RPBE": [0.02, 0.7, 5.2, 6.3, 7.1], "bonds_at_the_saddle": "C–H 1.56 Å", "log10_prefactor": 12.5}, {"step": "W(CH2)* → W* + CH2*", "rev-vdW-DF2": [-0.39, 0.22, 10.5, 10.8, 11.1], "r²SCAN+rVV10": [-0.41, 0.2, 10.6, 11.0, 11.2], "optB88-vdW": [-0.41, 0.21, 10.5, 10.9, 11.2], "RPBE": [-0.43, 0.22, 10.4, 10.8, 11.1], "bonds_at_the_saddle": "W–C 3.13 Å", "log10_prefactor": 12.8}, {"step": "CH3* → CH2* + H*", "times": "4", "values": "as above"}, {"step": "CH2* → CH* + H*", "times": "6", "values": "as above"}, {"step": "CH* → C* + H*", "times": "6", "values": "as above"}, {"step": "2 C* → C2*", "times": "3", "values": "as above"}, {"step": "2 H* → H2*", "times": "9", "rev-vdW-DF2": [1.03, 1.07, 2.5, 4.6, 6.0], "r²SCAN+rVV10": [1.21, 1.23, 0.6, 3.0, 4.8], "optB88-vdW": [1.0, 1.05, 2.8, 4.7, 6.1], "RPBE": [1.01, 1.06, 2.7, 4.7, 6.1], "bonds_at_the_saddle": "H–H 1.05 Å", "log10_prefactor": 14.0}, {"step": "H2* → H2(g)", "times": "9", "rev-vdW-DF2": [0.43, 0.43, 10.3, 11.0, 11.5], "r²SCAN+rVV10": [0.58, 0.58, 8.8, 9.7, 10.4], "optB88-vdW": [0.37, 0.37, 11.0, 11.5, 11.9], "RPBE": [0.25, 0.25, 12.2, 12.6, 12.8], "log10_prefactor": 14.8}, {"step": "W* → W(s)", "values": "as above"}]}, "by_thermodynamics": {"about": "Each reactant's most favourable overall reaction by itself or with the film, whatever its rate, among the calculated solids and this network's gases, by rev-vdW-DF2's free energy at 300 °C.", "W(CH3)6": {"reaction": "5 W(s) + W(CH3)6(g) → 6 WC(s) + 9 H2(g)", "electronic energy, and free energy at 200, 300 and 400 °C with each gas at 1 bar, in eV": {"rev-vdW-DF2": [-3.92, -9.65, -10.49, -11.33], "r²SCAN+rVV10": [-2.99, -8.71, -9.55, -10.39], "optB88-vdW": [-3.48, -9.2, -10.04, -10.88], "RPBE": [-1.57, -7.3, -8.13, -8.98]}, "agreement": "The functionals agree on the sign at 300 °C, where they differ by up to 2.36 eV, or 25% of its mean size."}, "(CH3)2NNH2": {"reaction": "6 W(s) + (CH3)2NNH2(g) → 2 W2N(s) + 2 WC(s) + 4 H2(g)", "electronic energy, and free energy at 200, 300 and 400 °C with each gas at 1 bar, in eV": {"rev-vdW-DF2": [-2.21, -4.57, -4.87, -5.18], "r²SCAN+rVV10": [-1.81, -4.17, -4.48, -4.78], "optB88-vdW": [-2.28, -4.64, -4.94, -5.25], "RPBE": [-0.41, -2.77, -3.07, -3.38]}, "agreement": "The functionals agree on the sign at 300 °C, where they differ by up to 1.87 eV, or 43% of its mean size."}}, "decomposition_in_the_gas": {"method": "Single points in Gaussian bases in our DFT code, on PBE0-D3(BJ) structures, for the single steps that a search with the learned potential OrbMol-v2 found likeliest. Saddles have transition-state theory's rates, and bonds that break without one a ceiling, from rejoining at every collision. The rates are for 10 Pa of the vapour in 100 Pa of N2, and are forward ones alone, so less is lost where the products rejoin. Surfaces, chains and routes of several steps aren't counted, and can be far faster. Against 5 measured rates of silanes' and aluminium alkyls' eliminations at high pressure, the rates were off by a mean factor of 18.1 in ωB97M-V, 19.8 in PBE0-D3(BJ) and 86.0 in r²SCAN-D4. As free-energy barriers, in ωB97M-V, 8 differences between them of over 0.2 eV (0.68 on average) were 29% off, and 100% had the right sign. So ωB97M-V missed our pass mark (tenfold, with differences under 50% off and 85% right in sign). No transition metal's rate was checked, nor the slowing at low pressure. These rates aren't in the simulation.", "W(CH3)6": {"fastest_at_400_°C": "W(CH3)6 → W(CH3)5 + CH3", "log10 of a ceiling on the calculated channels' forward rate per second at 200, 300 and 400 °C": {"ωB97M-V": [3.1, 5.5, 6.3], "PBE0-D3(BJ)": [3.7, 5.7, 6.4], "r²SCAN-D4": [4.3, 5.9, 6.5], "ωB97M(2)": [1.8, 4.8, 6.1], "CCSD(T)": [2.6, 5.3, 6.2]}}, "(CH3)2NNH2": {"fastest_at_400_°C": "(CH3)2NNH2 → N(CH3)2 + NH2", "log10 of a ceiling on the calculated channels' forward rate per second at 200, 300 and 400 °C": {"ωB97M-V": [-9.6, -4.9, -1.7], "PBE0-D3(BJ)": [-8.5, -4.0, -1.1], "r²SCAN-D4": [-6.3, -2.5, 0.1], "ωB97M(2)": [-10.2, -5.3, -2.0], "CCSD(T)": [-9.4, -4.7, -1.6]}}}}, "simulated_growth": {"about": "Simulated every 25 °C. Growth is the metal's atoms a nm² in the last cycle, and counts from 0.15. It's unlimited, as in chemical vapour deposition, if it's over 30 or if a dose of the precursor by itself still deposits over a quarter as much after 200 to 1,900 s of it, on the shared steps, which lack any traps or routes that this cycle's add. That deposit may then still be changing, by tenfold or more. What one reactant deposits otherwise is named at about that share, and etching is a net loss of the metal. Such rates assume an endless supply of gas. Self-limited growth needn't be saturated, since the cycle may clear the residues that stop a reactant by itself. A window is where growth is self-limited, the metal's share of the deposit is within 9 at.% of the film's, the precursor doesn't go on depositing with its residues, and no foreign solid is named. One is named only if it's favoured at the end of every dose (in unlimited growth, of the precursor's), among the elements and the incomplete set of compounds, nearly all binary, that were calculated. The face also has to hold over one atom a nm² of each of its foreign elements, even if only in whole ligands, so a solid may be favoured within a window too. Of several, the one that gains most for each of its atoms is named, though another may be more stable. All four functionals put every checked deposition from a halide, a carbonyl or RuO4 too far uphill, by about half of its enthalpy's mean size, so a lack of growth, or etching, may be false even where they agree.", "doubt": "The precursor's carbon has no sink in the model's main runs, so any that stays shuts the face, and limits the growth by assumption. A lack of deposition by the precursor alone, or a window's upper end, is therefore no sign that it's stable. In the other limit, if its carbon can also become graphite with no barrier, which may be too easy, the precursor alone first goes on depositing at 100 °C in rev-vdW-DF2. Only bare C atoms and chains become graphite, so any other fragments can jam the face, and delay that by over 100 K.", "rev-vdW-DF2": {"outcomes": {"50 to 650 °C": "no growth of W, with solid C favoured"}, "°C": [100, 150, 200, 250, 300, 350, 400], "W in a cycle": [0, 0, 0, 0, 0, 0, 0], "W from the precursor alone, with no sink for its carbon": [0, 0, 0, 0, 0, 0, 0], "W from the precursor alone, if its residues can form solids, and its carbon graphite, with no barrier": [0.99, 6.3, 6.4, 5.9, 5.5, 5.4, 5.5], "C left in broken ligands by its first dose": [14, 14, 13, 13, 14, 14, 14], "at_400_°C_where_the_cycles_give_no_growth": {"left_on_each_nm2": {"C2*": 7.0, "N*": 0.19}}}, "r²SCAN+rVV10": {"outcomes": {"50 to 650 °C": "no growth of W, with solid C favoured"}, "°C": [100, 150, 200, 250, 300, 350, 400], "W in a cycle": [0, 0, 0, 0, 0, 0, 0], "W from the precursor alone, with no sink for its carbon": [0, 0, 0, 0, 0, 0, 0], "W from the precursor alone, if its residues can form solids, and its carbon graphite, with no barrier": [0.026, 2.0, 8.6, 8.2, 7.7, 7.4, 7.4], "C left in broken ligands by its first dose": [14, 14, 14, 14, 14, 14, 14], "at_400_°C_where_the_cycles_give_no_growth": {"left_on_each_nm2": {"C2*": 7.0, "N*": 0.065}}}, "optB88-vdW": {"outcomes": {"50 to 650 °C": "no growth of W, with solid C favoured"}, "°C": [100, 150, 200, 250, 300, 350, 400], "W in a cycle": [0, 0, 0, 0, 0, 0, 0], "W from the precursor alone, with no sink for its carbon": [0, 0, 0, 0, 0, 0, 0], "W from the precursor alone, if its residues can form solids, and its carbon graphite, with no barrier": [0.73, 4.9, 5.8, 5.2, 4.7, 4.4, 4.3], "C left in broken ligands by its first dose": [13, 14, 13, 13, 14, 14, 14], "at_400_°C_where_the_cycles_give_no_growth": {"left_on_each_nm2": {"C2*": 7.0, "N*": 0.55}}}, "RPBE": {"outcomes": {"50 to 550 °C": "no growth of W, with solid WC favoured", "575 to 650 °C": "no growth of W, with solid C favoured"}, "°C": [100, 150, 200, 250, 300, 350, 400], "W in a cycle": [0, 0, 0, 0, 0, 0, 0], "W from the precursor alone, with no sink for its carbon": [0, 0, 0, 0, 0, 0, 0], "W from the precursor alone, if its residues can form solids, and its carbon graphite, with no barrier": [0, 0, 0, 0, 0, 0, 0], "C left in broken ligands by its first dose": [0, 0, 0, 0, 0, 0, 0.0089], "at_400_°C_where_the_cycles_give_no_growth": {"left_on_each_nm2": {"N*": 7.0, "C2*": 5.5, "C*": 0.064}, "most_limiting_step": "The face is still slowly filling with C, of which the doses remove less than they bring."}}, "rev-vdW-DF2, if every adsorbate crowds every other": {"50 to 75 °C": "no growth of W, with solid WC favoured", "100 to 225 °C": "no growth of W, with solid C favoured", "250 to 300 °C": "no growth of W, with solid WC favoured", "325 to 450 °C": "no growth of W, with solid C favoured", "475 to 650 °C": "no growth of W, with solid WC favoured"}}, "one_simulated_cycle": {"about": "Cycle 100 of rev-vdW-DF2's simulation at 400 °C, on each nm². Only the largest amounts are given.", "doses": [{"dose": "W(CH3)6", "gases_given_off_less_taken_up": {}, "left_after_its_purge": {"C2*": 7.0, "N*": 0.19}}, {"dose": "(CH3)2NNH2", "gases_given_off_less_taken_up": {}, "left_after_its_purge": {"C2*": 7.0, "N*": 0.19}}]}, "simulated_window_up_to_400_°C": {"rev-vdW-DF2": "none", "r²SCAN+rVV10": "none", "optB88-vdW": "none", "RPBE": "none", "agreement": "No functional has one.", "rev-vdW-DF2, if every adsorbate crowds every other": "none"}}